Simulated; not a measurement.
{"formula": "MoAgZn2", "space_group": "P4/mmm", "property": "relaxed structure and formation energy", "method": {"name": "r²SCAN", "program": "our DFT code", "known_error": "On alloys and other crystals with few anions or none in our tests, it missed measured formation enthalpies by 0.05 eV per atom and volumes by 1.5% on average. Its competing phases and elements may have used any of our builds. Put on one zero, their energies agreed within 0.13 meV per atom in nine of ten, but about one magnetic run in fifty ended in another state."}, "notes": ["A learned potential took the relaxation's first steps, and DFT finished it. No distortion of lower symmetry was looked for, except any that an order of spins or orbitals brings, so the crystal may be unstable against one.", "The hull is built from a list of measured and predicted phases of these elements, in the same method. Most of those were relaxed by a learned potential and then loosely by DFT, which in a few left the potential's cell as it was.", "In our tests the cohesive energies of 22 transition metals missed by 0.4 eV per atom on average, and a compound carries its elements' errors in proportion.", "The states at the Fermi level are averaged over about 0.1 eV.", "The formation energy is relative to bcc Mo, fcc Ag and hcp Zn.", "Our list of phases has no other structure of this formula, so none was compared."], "structure": {"cell": {"a": 2.7, "c": 8.214}, "sites": [["Mo", "1a", 0, 0, 0], ["Ag", "1b", 0, 0, 0.5], ["Zn", "2h", 0.5, 0.5, 0.247]], "relaxed_in": "r²SCAN", "before_relaxation": {"source": "a calculated one from the Alexandria database", "space_group": "P4/mmm", "cell": {"a": 2.729, "c": 8.302}, "sites": [["Mo", "1a", 0, 0, 0], ["Ag", "1b", 0, 0, 0.5], ["Zn", "2h", 0.5, 0.5, 0.2454]]}}, "values": {"formation_energy_eV_per_atom": 0.039, "energy_above_hull_meV_per_atom": 92, "cohesive_energy_eV_per_atom": 2.82, "band_gap_eV": 0.0, "states_at_fermi_level_per_eV_per_atom": 0.3, "unenhanced_sommerfeld_coefficient_mJ_per_K2_per_mol_of_atoms": 0.7, "density_g_per_cm3": 9.28, "volume_Å3_per_atom": 14.97, "magnetic_order": "none", "dimensions_of_bonding": 3, "is_polar": false, "nearest_neighbours_Å": {"Ag–Ag": 2.7, "Mo–Mo": 2.7, "Zn–Zn": 2.7}, "neighbours": {"Mo": "4 Mo at 2.70 Å and 8 Zn at 2.79 Å [cuboctahedron]", "Ag": "4 Ag at 2.70 Å and 8 Zn at 2.82 Å [cuboctahedron]", "Zn": "4 Zn at 2.70 Å, 4 Mo at 2.79 Å and 4 Ag at 2.82 Å [cuboctahedron]"}, "lowest_mixture_of_other_formulas": [{"formula": "MoZn3", "space_group": "Pm-3m", "share_of_atoms": 0.5, "formation_energy_eV_per_atom": -0.078, "structure_is_from": "OQMD"}, {"formula": "Ag2Zn", "space_group": "P-62m", "share_of_atoms": 0.375, "formation_energy_eV_per_atom": -0.038, "structure_is_from": "Alexandria"}, {"formula": "Mo", "share_of_atoms": 0.125}], "energy_above_that_mixture_meV_per_atom": 92}, "repeats": [{"of": "relaxation and ground state", "report": ["VASP relaxed MoAgZn₂ again in r²SCAN, from our DFT code's structure but with its own starting spins, with VASP's own PAW files and energies of the elements. Our DFT code's values are in brackets.", "It has space group P4/mmm, with a = 2.699 Å (2.700 Å), c = 8.235 Å (8.214 Å), and no atom shifted by more than 0.002 Å within the cell.", "Formation energy: 0.040 eV per atom (0.039).", "Volume: 15.00 Å³ per atom (14.97).", "Gap: 0.00 eV (0.00)."], "run_times": {"this_calculation": ["The learned potential PET-OMat, finite-difference Hessian to precondition DFT's relaxation, 2 runs (4 atoms): 10 to 11 s each on 4 vCPUs (AMD EPYC)."]}}], "notes_on_the_results": {"notes": ["No lower state came from starting with parallel or opposed spins."]}, "run_times": {"relaxation_and_ground_state": ["The learned potential PET-MAD, first guess at the structure, which DFT may not use (4 atoms): 10 s on 4 vCPUs (AMD EPYC).", "Our DFT code, r²SCAN single point, 12 runs: from 5 s (4 atoms, 800 k-points, light settings) to 34 s (8 atoms, 400 k-points, spin-polarised, light settings) on 4 vCPUs (Intel Xeon), summing to 2.5 min.", "Our DFT code, r²SCAN relaxation (4 atoms, 588 k-points, 5 steps): 15 s on 4 vCPUs (Intel Xeon).", "Our DFT code, r²SCAN relaxation (4 atoms, 3,528 k-points, 6 steps): 8 s on 16 vCPUs (Intel Xeon).", "Our DFT code, r²SCAN single point with band energies (4 atoms, 726 k-points, bands at 328 k-points): 13 s on 4 vCPUs (Intel Xeon).", "Together these used 15 vCPU-minutes."]}}